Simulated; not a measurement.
{"formula": "C18H30F2O2P2", "space_group": "P-1", "property": "effective masses", "method": {"name": "r²SCAN+rVV10 without spin–orbit coupling or phonons, as the bare bands' conductivity masses, averaged over each edge's carriers at 300 K", "program": "The DFT code and BoltzTraP2 26.3.1"}, "notes": ["A carrier's mass is the harmonic mean over directions.", "The distance to the next band is the least at one k-point, among the states within 0.1 eV of the edge.", "A density-of-states mass gives the effective density of states at 300 K, and can lie under the conductivity mass where a band isn't parabolic.", "Values are capped at 50 mₑ. A heavier mass is only rough, and the interpolation's noise can make it far too light.", "Coordinates of k are in the reciprocal axes of the conventional cell.", "The remaining notes are on the crystal's structure and ground state.", "In a crystal of molecules, the gap in r²SCAN+rVV10 was typically 35 to 45% narrower than by G₀W₀ in our tests."], "structure": {"cell": {"a": 6.894, "b": 8.372, "c": 8.492, "alpha": 95.32, "beta": 101.61, "gamma": 105.68}, "sites": [["C", "2i", 0.0457, 0.457, 0.2804], ["C", "2i", 0.0584, 0.0789, 0.6624], ["C", "2i", 0.0849, 0.0831, 0.3784], ["C", "2i", 0.1381, 0.156, 0.5411], ["C", "2i", 0.24, 0.4086, 0.2657], ["C", "2i", 0.3344, 0.488, 0.1331], ["C", "2i", 0.3907, 0.9485, 0.1759], ["C", "2i", 0.4285, 0.1365, 0.2248], ["C", "2i", 0.419, 0.797, 0.6105], ["H", "2i", 0.0145, 0.5905, 0.6183], ["H", "2i", 0.077, 0.5921, 0.831], ["H", "2i", 0.0797, 0.5938, 0.2999], ["H", "2i", 0.0718, 0.0981, 0.8928], ["H", "2i", 0.2315, 0.4384, 0.0126], ["H", "2i", 0.2883, 0.9017, 0.0545], ["H", "2i", 0.2771, 0.8322, 0.6097], ["H", "2i", 0.3549, 0.4501, 0.3815], ["H", "2i", 0.319, 0.8772, 0.2616], ["H", "2i", 0.3623, 0.6237, 0.1555], ["H", "2i", 0.3762, 0.6605, 0.5815], ["H", "2i", 0.4834, 0.4668, 0.1322], ["H", "2i", 0.4904, 0.2019, 0.1312], ["H", "2i", 0.4849, 0.8508, 0.5138], ["H", "2i", 0.4626, 0.0786, 0.8238], ["P", "2i", 0.1737, 0.1779, 0.2096], ["O", "2i", 0.1278, 0.1662, 0.8152], ["F", "2i", 0.2757, 0.3105, 0.5893]], "relaxed_in": "r²SCAN+rVV10", "starting_structure": "a measured one from the Crystallography Open Database"}, "values": {"electron_mass_mₑ": 9.8, "electron_masses_by_direction_mₑ": {"at 5° from a": 3.9, "at 8° from [01−1]": 21, "at 19° from [111]": "over 50"}, "electron_density_of_states_mass_mₑ": 10, "effective_density_of_conduction_states_at_300_K_per_cm3": 8e+20, "conduction_bottom_at": "zone-boundary point k = (−0.5, 0.5, 0.5)", "distance_to_the_next_conduction_band_eV": 1.42, "hole_mass_mₑ": 17, "hole_masses_by_direction_mₑ": {"along c": 6.9, "at 13° from [110]": 33, "at 12° from [1−10]": "over 50"}, "hole_density_of_states_mass_mₑ": 13, "effective_density_of_valence_states_at_300_K_per_cm3": 1.2e+21, "valence_top_at": "zone-boundary point k = (0.5, 0, −0.5)", "distance_to_the_next_valence_band_eV": 0.26}, "ground_state": {"method": "r²SCAN+rVV10", "program": "dft", "energy_above_hull_meV_per_atom": 159, "magnetic_order": "none"}, "notes_on_the_results": {"notes": ["Electrons, whose edge lies at the zone-boundary point k = (−0.5, 0.5, 0.5): 3.94 mₑ at 5° from a, 21.3 at 8° from [01−1] and 180 at 19° from [111], with a harmonic mean of 9.78. Their density-of-states mass, with all bands and valleys, is 10.0 mₑ. At the edge's own wavevector, the next band lies 1.54 eV higher. Among the states within 0.1 eV of the edge, that vertical distance falls to about 1.42 eV.", "Holes, whose edge lies at the zone-boundary point k = (0.5, 0, −0.5): 6.91 mₑ along c, 32.7 at 13° from [110] and 1100 at 12° from [1−10], with a harmonic mean of 17.0. Their density-of-states mass, with all bands and valleys, is 13.0 mₑ. At the edge's own wavevector, the next band lies 0.33 eV lower. Among the states within 0.1 eV of the edge, that vertical distance falls to about 0.26 eV.", "The remaining notes are on the crystal's structure and ground state.", "Its volume ends 8% smaller than in the measured structure from which it began. The calculation leaves out thermal and zero-point expansion."], "on_the_method": {"known_error": "We have no test on crystals of molecules or on bands as narrow as its electrons' and holes', whose masses depend strongly on the functional, and whose real carriers often hop as small polarons."}}, "run_times": {"this_property": ["r²SCAN+rVV10 single point with band energies, 5 runs (54 atoms, 24 k-points): from 6 s (bands at 2 k-points) to 29 s (bands at 320 k-points) on 16 vCPUs (AMD EPYC), summing to 98 s.", "BoltzTraP2, band interpolation and Boltzmann transport (54 atoms, 3 bands, 315 irreducible k-points): 2 s on 4 vCPUs (AMD EPYC).", "Together these used 26 vCPU-minutes."]}}